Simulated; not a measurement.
{"material": "amorphous SiO₂/largely crystalline HfO₂ with an oxide layer of 75% Ti and 25% Lu", "family": "dipole layers between amorphous silica and largely crystalline hafnia", "design": {"dopant": "Ti", "codopant": "Lu", "share": 25}, "added_cations_1e14_per_cm2": {"Lu": 1.81, "Ti": 5.44}, "method": "Learned potentials made this structure. NEP89 quenched the two films, and PET-MAD relaxed them, and then, with every mass set to 25 u, melted the middle of the stack at 5000 K, held it at 3200 K for 4.5 ps, cooled it to 1400 K in 9 ps and then to 100 K, and relaxed it. r²SCAN at 500 eV (PAW, Γ point, dipole correction) then relaxed it for up to 12 steps, towards 0.12 eV/Å. Atoms tagged 0 stayed where the potentials put them, and those tagged 2 moved as one body. The undoped stacks' and crystalline oxides' values were calculated beforehand in the DFT code, with the same PAW files. A threshold shift is the vacuum step of a blank, which is the same stack with a layer of HfO₂, less this stack's.", "check_against_measurements": "This method missed its check: for six elements, differences between mean shifts were 0.32 V off, where 0.25 was allowed and predicting no change gives 0.44. That supports a large change's direction, and not its size. The other quantities are unchecked. No measured shift was compared for Lu. Measured with Ti alone, in other stacks: about +0.25 V for 1 nm of its oxide (Maeng et al., Applied Physics Letters 96, 082905, 2010).", "limits": "There is no silicon channel, gate metal or fixed charge, and the layer was put at the interface by hand. The potentials have no explicit long-range electrostatics. PET-MAD's energies favour large dipoles more than r²SCAN's do, so it probably exaggerates differences between layers. The slab's free faces can set its gap. The melt's height is fixed by an assumed volume for each oxide, which the added thickness mostly repeats.", "note": "This is one small glass. Its step scatters from glass to glass by 0.6 to 1.2 V, depending on the layer, so only the mean of many is a prediction. A state's shares are as the DFT code divides it among the atoms, and another division would give other shares.", "zero_of_the_shifts": "The blank only adds HfO₂ to HfO₂, which should shift nothing, yet its vacuum step lies 0.26 ± 0.05 V from that of the stack with no layer, for an unknown cause. So the zero of these shifts is unsure by about that much, and those from the blank were mostly more negative than the measured ones. This layer's mean shift is negative from the blank and positive from the stack with no layer, so the calculation doesn't show which way it moves a threshold.", "threshold_shift_of_all_cells_V": {"mean": -0.099, "standard_error": 0.064, "cells": 126, "mean_from_the_stack_with_no_layer": 0.167}, "r2SCAN": {"vacuum_step_hafnia_less_silica_eV": -1.568, "slab_gap_eV": 3.469, "highest_filled_state_shares": {"O": 0.94, "Si": 0.0, "Hf": 0.03, "Ti": 0.01, "Lu": 0.01}, "lowest_empty_state_shares": {"O": 0.2, "Si": 0.0, "Hf": 0.04, "Ti": 0.75, "Lu": 0.01}, "threshold_shift_V": 0.173, "largest_force_left_eV_per_angstrom": 0.053, "dopants": {"Lu": {"effective_coordination_number": 5.54, "oxygen_bond_angstrom": 2.226, "share_of_its_oxygens_on_Si": 0.46, "share_of_its_oxygens_on_Hf": 0.54}, "Ti": {"effective_coordination_number": 4.34, "oxygen_bond_angstrom": 1.861, "share_of_its_oxygens_on_Si": 0.48, "share_of_its_oxygens_on_Hf": 0.39}}, "Si_O_Si_bridges": 37, "oxygens_on_one_Si": 22, "O_O_bonds": 0}, "structure_from_the_learned_potentials": {"cell_angstrom": [10.5, 10.5, 29.0], "elements": "O O Si O Si O O O O O Si Si O O O O O O O Si O O Si O O O O O Si O O O O Si O Si O Si O O Si O O O Si O O O Si O Si Si Si Si Si O O O O O O O O O Si Si Si Si O Si O Si O O O Hf O O O O O O O Hf Hf O O O O O Hf Hf O O O O O O Hf Hf O O Hf O Hf O O Hf Hf O Hf Hf O O Hf O Hf O O Hf O O O O O O Hf O Hf O O Hf O O O Hf O Hf Hf O O Hf Hf O Ti O Ti O O Lu O O O O O O O Ti Ti Ti O O O Lu Ti O O", "tags": "11101100100001111100010011001010101110101001101101000000001100000111111121221212111222211121221111211111122112211222122221212222112211121122211211111111111111111111111", "positions_angstrom": [[2.518, 3.342, 11.983], [2.445, 4.696, 9.431], [1.225, 0.68, 9.249], [2.556, 7.418, 8.722], [1.921, 1.84, 11.944], [9.086, 3.395, 18.139], [2.048, 0.667, 7.895], [3.734, 3.728, 5.961], [1.283, 9.649, 9.812], [0.396, 8.59, 7.677], [4.088, 7.032, 8.372], [5.14, 9.681, 6.842], [4.251, 5.845, 7.284], [6.358, 6.516, 11.7], [0.434, 1.824, 12.589], [5.382, 6.898, 14.524], [0.278, 7.297, 10.01], [9.648, 5.74, 11.987], [7.866, 5.01, 7.572], [4.957, 4.532, 6.646], [5.914, 10.472, 8.044], [8.296, 10.432, 9.16], [1.022, 4.642, 8.535], [4.654, 8.32, 7.582], [9.213, 9.976, 12.783], [6.485, 9.034, 10.318], [7.579, 8.41, 7.873], [7.849, 2.363, 8.312], [9.808, 5.637, 13.605], [9.134, 9.117, 5.8], [7.951, 1.886, 13.705], [1.551, 3.405, 7.623], [6.812, 4.512, 9.892], [1.189, 8.236, 9.025], [2.239, 8.715, 13.722], [0.276, 5.914, 10.849], [1.082, 8.126, 16.517], [7.139, 3.821, 8.392], [0.801, 5.107, 14.002], [9.204, 5.132, 5.429], [2.813, 4.627, 11.028], [6.347, 9.361, 5.767], [3.873, 10.435, 6.169], [10.448, 4.71, 9.748], [3.31, 9.806, 13.307], [7.524, 7.031, 5.686], [4.409, 4.804, 11.191], [1.948, 1.563, 10.356], [2.306, 0.413, 6.311], [2.823, 0.699, 12.646], [7.704, 5.474, 6.024], [7.001, 9.549, 8.867], [0.225, 5.644, 5.817], [2.143, 3.384, 6.081], [7.676, 8.526, 6.248], [5.615, 3.677, 7.863], [6.231, 4.824, 5.617], [2.024, 1.841, 5.578], [5.052, 6.657, 9.576], [10.311, 1.401, 8.93], [0.423, 7.21, 5.361], [0.58, 5.734, 7.411], [1.295, 9.807, 5.646], [1.266, 4.502, 5.252], [0.193, 8.676, 6.086], [0.039, 9.394, 16.658], [5.723, 5.539, 10.568], [8.755, 1.441, 9.343], [7.707, 8.253, 15.783], [3.859, 1.679, 18.895], [3.077, 5.48, 15.407], [6.94, 2.022, 14.93], [9.186, 6.988, 21.913], [8.719, 4.813, 14.416], [7.436, 9.741, 23.687], [5.689, 8.452, 23.307], [4.265, 0.476, 19.961], [2.191, 4.468, 21.723], [0.651, 8.465, 19.477], [3.94, 2.058, 23.745], [6.523, 0.618, 15.685], [6.443, 2.734, 18.936], [1.866, 3.589, 17.674], [9.192, 3.209, 23.311], [0.438, 0.624, 22.212], [5.694, 4.46, 21.726], [0.442, 2.058, 23.74], [6.291, 9.737, 17.801], [3.88, 3.14, 19.611], [7.408, 5.252, 20.099], [9.187, 8.453, 23.305], [9.183, 9.811, 19.545], [3.934, 9.742, 23.681], [7.438, 7.3, 23.733], [4.607, 1.531, 17.432], [2.307, 1.273, 18.726], [3.935, 5.665, 20.113], [4.783, 5.157, 17.751], [7.438, 5.869, 22.207], [0.313, 2.056, 18.024], [7.345, 0.29, 20.019], [1.763, 5.787, 11.553], [5.873, 9.181, 19.671], [7.088, 5.713, 16.646], [2.043, 9.87, 19.555], [3.935, 7.302, 23.733], [3.938, 4.497, 23.679], [2.171, 4.433, 19.499], [7.05, 1.239, 17.792], [0.434, 9.743, 23.677], [3.936, 5.871, 22.207], [7.577, 7.428, 17.684], [5.857, 7.247, 18.877], [7.442, 2.056, 23.748], [3.939, 0.624, 22.219], [0.44, 4.499, 23.674], [1.517, 3.992, 15.708], [5.692, 9.711, 21.728], [2.189, 6.99, 21.909], [5.692, 3.206, 23.313], [2.191, 1.738, 21.925], [0.34, 0.446, 20.136], [5.688, 6.984, 21.917], [0.445, 5.744, 19.992], [2.186, 9.714, 21.723], [9.19, 4.463, 21.723], [2.191, 3.21, 23.309], [5.691, 1.735, 21.932], [8.752, 4.53, 16.423], [8.604, 1.822, 10.904], [9.189, 1.739, 21.927], [7.44, 0.621, 22.22], [0.486, 3.213, 19.772], [7.824, 8.313, 19.639], [0.846, 10.496, 17.482], [2.187, 8.454, 23.302], [3.692, 8.571, 19.301], [5.641, 4.436, 19.483], [0.437, 5.873, 22.201], [7.443, 4.497, 23.682], [9.182, 9.714, 21.726], [9.293, 4.551, 19.686], [0.416, 6.92, 18.129], [0.439, 7.303, 23.729], [4.265, 1.566, 15.514], [9.044, 6.064, 18.22], [4.03, 6.89, 18.466], [2.782, 2.413, 15.266], [4.091, 10.341, 14.705], [1.655, 7.04, 14.752], [10.457, 2.806, 16.116], [4.451, 9.063, 12.394], [4.424, 7.553, 16.711], [2.267, 6.176, 18.275], [9.844, 9.835, 15.296], [6.996, 8.88, 13.402], [8.981, 0.796, 18.086], [4.849, 5.924, 15.852], [6.054, 8.315, 11.938], [8.774, 8.788, 14.205], [9.437, 8.63, 17.674], [0.215, 5.527, 16.478], [5.455, 2.649, 14.607], [5.728, 8.92, 15.356], [9.198, 1.237, 12.535], [9.869, 7.259, 14.06], [7.543, 2.784, 16.236]]}, "structure_after_r2SCAN": {"cell_angstrom": [10.5, 10.5, 29.0], "elements": "O O Si O Si O O O O O Si Si O O O O O O O Si O O Si O O O O O Si O O O O Si O Si O Si O O Si O O O Si O O O Si O Si Si Si Si Si O O O O O O O O O Si Si Si Si O Si O Si O O O Hf O O O O O O O Hf Hf O O O O O Hf Hf O O O O O O Hf Hf O O Hf O Hf O O Hf Hf O Hf Hf O O Hf O Hf O O Hf O O O O O O Hf O Hf O O Hf O O O Hf O Hf Hf O O Hf Hf O Ti O Ti O O Lu O O O O O O O Ti Ti Ti O O O Lu Ti O O", "tags": "11101100100001111100010011001010101110101001101101000000001100000111111121221212111222211121221111211111122112211222122221212222112211121122211211111111111111111111111", "positions_angstrom": [[2.548, 3.425, 11.92], [2.464, 4.74, 9.394], [1.188, 0.67, 9.222], [2.556, 7.418, 8.722], [1.924, 1.947, 11.907], [9.17, 3.709, 18.102], [2.048, 0.667, 7.895], [3.734, 3.728, 5.961], [1.288, 9.652, 9.812], [0.396, 8.59, 7.677], [4.088, 7.032, 8.372], [5.14, 9.681, 6.842], [4.251, 5.845, 7.284], [6.415, 6.555, 11.693], [0.501, 1.976, 12.676], [5.502, 7.152, 14.42], [0.242, 7.307, 9.967], [9.662, 5.833, 11.962], [7.866, 5.01, 7.572], [4.957, 4.532, 6.646], [5.914, 10.472, 8.044], [8.25, 10.45, 9.259], [1.022, 4.642, 8.535], [4.654, 8.32, 7.582], [9.281, 10.168, 12.703], [6.452, 9.007, 10.3], [7.579, 8.41, 7.873], [7.849, 2.363, 8.312], [9.858, 5.838, 13.568], [9.134, 9.117, 5.8], [8.032, 2.162, 13.642], [1.551, 3.405, 7.623], [6.82, 4.53, 9.886], [1.189, 8.236, 9.025], [2.278, 8.946, 13.699], [0.283, 5.942, 10.817], [1.181, 8.459, 16.451], [7.139, 3.821, 8.392], [0.85, 5.313, 13.964], [9.204, 5.132, 5.429], [2.842, 4.711, 10.987], [6.347, 9.361, 5.767], [3.873, 10.435, 6.169], [10.466, 4.697, 9.763], [3.385, 9.999, 13.289], [7.524, 7.031, 5.686], [4.432, 4.882, 11.193], [1.791, 1.635, 10.335], [2.306, 0.413, 6.311], [2.905, 0.84, 12.543], [7.704, 5.474, 6.024], [7.001, 9.549, 8.867], [0.225, 5.644, 5.817], [2.143, 3.384, 6.081], [7.676, 8.526, 6.248], [5.615, 3.677, 7.863], [6.231, 4.824, 5.617], [2.024, 1.841, 5.578], [5.076, 6.678, 9.563], [10.278, 1.323, 8.775], [0.423, 7.21, 5.361], [0.58, 5.734, 7.411], [1.295, 9.807, 5.646], [1.266, 4.502, 5.252], [0.193, 8.676, 6.086], [0.135, 9.724, 16.581], [5.762, 5.584, 10.566], [8.77, 1.448, 9.315], [7.81, 8.548, 15.726], [3.966, 2.045, 18.817], [3.163, 5.764, 15.332], [7.032, 2.311, 14.87], [9.289, 7.372, 21.826], [8.754, 5.07, 14.406], [7.539, 10.124, 23.599], [5.792, 8.836, 23.22], [4.373, 0.846, 19.882], [2.294, 4.852, 21.636], [0.739, 8.836, 19.41], [4.043, 2.442, 23.658], [6.624, 0.904, 15.61], [6.52, 3.096, 18.85], [1.978, 3.935, 17.611], [9.296, 3.593, 23.224], [0.541, 1.008, 22.125], [5.797, 4.844, 21.639], [0.545, 2.442, 23.653], [6.397, 10.07, 17.73], [3.978, 3.503, 19.54], [7.507, 5.621, 20.007], [9.29, 8.836, 23.218], [9.293, 10.15, 19.463], [4.036, 10.126, 23.594], [7.54, 7.684, 23.646], [4.711, 1.874, 17.357], [2.415, 1.634, 18.647], [4.036, 6.045, 20.024], [4.859, 5.505, 17.677], [7.541, 6.253, 22.119], [0.412, 2.378, 18.002], [7.444, 0.66, 19.925], [1.782, 5.864, 11.496], [5.967, 9.545, 19.593], [7.182, 6.03, 16.639], [2.14, 10.232, 19.457], [4.038, 7.686, 23.645], [4.041, 4.881, 23.591], [2.278, 4.8, 19.415], [7.152, 1.581, 17.733], [0.537, 10.127, 23.59], [4.04, 6.255, 22.119], [7.664, 7.764, 17.64], [5.942, 7.605, 18.809], [7.545, 2.44, 23.66], [4.042, 1.008, 22.132], [0.543, 4.883, 23.587], [1.608, 4.244, 15.652], [5.795, 10.094, 21.641], [2.292, 7.374, 21.822], [5.796, 3.59, 23.226], [2.294, 2.122, 21.837], [0.434, 0.833, 20.037], [5.791, 7.368, 21.829], [0.549, 6.112, 19.911], [2.289, 10.098, 21.636], [9.293, 4.847, 21.636], [2.294, 3.594, 23.222], [5.794, 2.119, 21.844], [8.831, 4.851, 16.4], [8.746, 1.956, 10.845], [9.292, 2.123, 21.84], [7.543, 1.005, 22.132], [0.601, 3.59, 19.716], [7.914, 8.668, 19.585], [0.947, 10.82, 17.42], [2.29, 8.838, 23.215], [3.78, 8.945, 19.186], [5.742, 4.8, 19.4], [0.54, 6.257, 22.114], [7.546, 4.88, 23.594], [9.285, 10.098, 21.639], [9.394, 4.908, 19.612], [0.504, 7.268, 18.064], [0.542, 7.687, 23.641], [4.357, 1.841, 15.449], [9.143, 6.41, 18.164], [4.122, 7.255, 18.373], [2.874, 2.68, 15.199], [4.16, 10.597, 14.662], [1.681, 7.277, 14.724], [10.567, 3.079, 16.086], [4.549, 9.202, 12.458], [4.538, 7.88, 16.602], [2.367, 6.548, 18.191], [9.938, 10.116, 15.205], [7.109, 9.044, 13.321], [9.084, 1.119, 18.003], [4.921, 6.222, 15.768], [6.099, 8.356, 11.959], [8.87, 9.015, 14.139], [9.533, 8.966, 17.602], [0.308, 5.844, 16.425], [5.542, 2.93, 14.552], [5.831, 9.196, 15.243], [9.269, 1.431, 12.511], [9.943, 7.472, 13.974], [7.633, 3.086, 16.174]]}, "run_times": ["melt and quench of 2 cells with the learned potential PET-MAD, 64 runs (167 atoms): 2,076 to 5,847 s each on 4 vCPUs (AMD EPYC, Intel Xeon).", "r²SCAN relaxation, 128 runs (167 atoms): 122 to 1,165 s each on 16 vCPUs (AMD EPYC, Intel Xeon).", "HSE06 single point, 4 runs (167 atoms): 754 to 1,381 s each on 16 vCPUs (Intel Xeon)."]}